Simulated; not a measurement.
{"material": "amorphous SiO₂/largely crystalline HfO₂ with an oxide layer of 75% Tc and 25% Te", "family": "dipole layers between amorphous silica and largely crystalline hafnia", "design": {"dopant": "Te", "codopant": "Tc", "share": 75}, "added_cations_1e14_per_cm2": {"Tc": 5.44, "Te": 1.81}, "method": "Learned potentials made this structure. NEP89 quenched the two films, and PET-MAD relaxed them, and then, with every mass set to 25 u, melted the middle of the stack at 5000 K, held it at 3200 K for 4.5 ps, cooled it to 1400 K in 9 ps and then to 100 K, and relaxed it. r²SCAN at 500 eV (PAW, Γ point, dipole correction) then relaxed it for up to 12 steps, towards 0.12 eV/Å. Atoms tagged 0 stayed where the potentials put them, and those tagged 2 moved as one body. The undoped stacks' and crystalline oxides' values were calculated beforehand in the DFT code, with the same PAW files. A threshold shift is the vacuum step of a blank, which is the same stack with a layer of HfO₂, less this stack's. In trials with Tc alone, no chain of bonds joined the silica to the hafnia in 8 of 11 cells. The shift of such a cell is that of two separate faces with the oxide between them, and not of a bonded gate stack.", "check_against_measurements": "This method missed its check: for six elements, differences between mean shifts were 0.32 V off, where 0.25 was allowed and predicting no change gives 0.44. That supports a large change's direction, and not its size. The other quantities are unchecked. No measured shift was compared for Tc. No measured shift was compared for Te.", "limits": "There is no silicon channel, gate metal or fixed charge, and the layer was put at the interface by hand. The potentials have no explicit long-range electrostatics. PET-MAD's energies favour large dipoles more than r²SCAN's do, so it probably exaggerates differences between layers. The slab's free faces can set its gap. The melt's height is fixed by an assumed volume for each oxide, which the added thickness mostly repeats.", "note": "This is one small glass. Its step scatters from glass to glass by 0.6 to 1.2 V, depending on the layer, so only the mean of many is a prediction. A state's shares are as the DFT code divides it among the atoms, and another division would give other shares.", "zero_of_the_shifts": "The blank only adds HfO₂ to HfO₂, which should shift nothing, yet its vacuum step lies 0.26 ± 0.05 V from that of the stack with no layer, for an unknown cause. So the zero of these shifts is unsure by about that much, and those from the blank were mostly more negative than the measured ones.", "r2SCAN": {"vacuum_step_hafnia_less_silica_eV": -1.844, "slab_gap_eV": 0.684, "highest_filled_state_shares": {"O": 0.89, "Si": 0.03, "Hf": 0.0, "Tc": 0.0, "Te": 0.08}, "lowest_empty_state_shares": {"O": 0.5, "Si": 0.01, "Hf": 0.01, "Tc": 0.49, "Te": 0.0}, "threshold_shift_V": -0.052, "largest_force_left_eV_per_angstrom": 0.115, "dopants": {"Tc": {"effective_coordination_number": 3.97, "oxygen_bond_angstrom": 1.736, "share_of_its_oxygens_on_Si": 0.12, "share_of_its_oxygens_on_Hf": 0.42}, "Te": {"effective_coordination_number": 3.3, "oxygen_bond_angstrom": 1.911, "share_of_its_oxygens_on_Si": 0.86, "share_of_its_oxygens_on_Hf": 0.14}}, "Si_O_Si_bridges": 43, "oxygens_on_one_Si": 11, "O_O_bonds": 0}, "structure_from_the_learned_potentials": {"cell_angstrom": [10.5, 10.5, 32.0], "elements": "O O O O Si Si O Si Si Si Si O O Si O O O O Si O O O Si O O O Si Si O Si Si Si Si O O O O Si O O O Si O Si O O O O Si O O O O O O Si Si O Si O O O O O Si O O O O Si O O Hf O O O O O O O O O O O O O O Hf O Hf O Hf O O Hf O O O O O Hf Hf O Hf O O O O O Hf O Hf Hf Hf O Hf O Hf O Hf O O O O O O Hf Hf Hf O Hf O O O Hf Hf Hf O O O O Hf Hf O O O O O O Tc O Tc O O O Tc O Tc O O O O O O O O O Tc O Te O O O Tc O Te O", "tags": "111001101011111101001001001001000101011101111011100000110100111010100101112111121122211222112212121121212222222112221212121211122212112121121112111111111111111111111111111111111", "positions_angstrom": [[1.324, 3.89, 11.168], [7.239, 3.568, 12.63], [0.904, 3.192, 13.666], [1.158, 9.436, 7.37], [10.282, 9.322, 8.176], [6.322, 4.817, 13.281], [5.51, 10.268, 13.0], [3.871, 9.848, 6.684], [0.64, 2.713, 12.141], [7.702, 5.45, 6.636], [4.128, 0.088, 9.579], [7.039, 6.322, 10.577], [1.058, 6.603, 10.524], [7.735, 7.146, 11.806], [4.948, 4.575, 12.265], [9.564, 2.512, 11.93], [6.388, 6.367, 6.436], [1.119, 8.928, 11.937], [8.786, 3.986, 9.029], [4.925, 8.612, 6.514], [10.198, 4.638, 9.363], [4.45, 1.598, 9.006], [5.206, 7.167, 7.197], [7.367, 1.019, 11.594], [5.641, 7.363, 8.762], [8.546, 9.056, 5.596], [4.323, 10.432, 14.069], [4.771, 2.083, 7.492], [7.656, 3.997, 5.901], [1.125, 5.042, 9.986], [1.164, 9.407, 5.758], [3.706, 4.853, 8.092], [9.131, 0.048, 5.999], [4.861, 4.98, 9.277], [3.899, 6.18, 7.157], [7.914, 3.318, 10.189], [9.299, 10.493, 7.629], [7.965, 2.569, 11.63], [7.639, 3.408, 17.996], [0.086, 5.407, 14.791], [9.624, 7.906, 7.716], [0.222, 7.977, 10.943], [4.54, 6.957, 11.115], [4.163, 9.111, 16.876], [5.505, 10.101, 10.311], [0.422, 7.996, 5.35], [2.97, 10.443, 10.68], [7.476, 6.082, 13.03], [5.522, 6.325, 9.988], [3.931, 3.467, 7.261], [6.352, 2.299, 7.36], [4.395, 0.877, 6.449], [0.125, 0.099, 5.293], [2.744, 9.601, 5.499], [7.191, 8.713, 11.834], [2.031, 10.297, 11.982], [9.46, 7.758, 6.08], [9.349, 7.39, 11.584], [7.792, 2.586, 6.707], [8.871, 6.288, 5.86], [2.766, 4.972, 14.302], [4.295, 1.486, 14.553], [9.16, 7.105, 20.645], [8.246, 1.367, 5.717], [6.43, 10.154, 11.668], [8.867, 2.793, 7.918], [1.257, 1.223, 12.003], [2.251, 5.004, 8.791], [7.91, 5.144, 8.241], [1.368, 4.343, 14.684], [3.472, 9.816, 8.272], [10.458, 9.092, 9.756], [10.116, 2.983, 20.294], [10.45, 3.008, 22.39], [1.49, 9.565, 26.705], [3.512, 8.083, 20.546], [8.085, 5.193, 15.919], [3.503, 2.79, 18.291], [2.977, 5.822, 23.047], [6.733, 6.067, 26.707], [8.731, 9.624, 22.953], [3.946, 0.864, 20.429], [1.805, 7.815, 24.888], [9.548, 9.57, 26.655], [9.544, 6.074, 26.662], [8.713, 1.682, 20.873], [3.494, 5.747, 18.856], [5.585, 0.817, 26.276], [4.335, 4.324, 24.695], [8.177, 6.071, 25.185], [6.251, 2.445, 20.119], [2.891, 7.811, 22.348], [4.335, 0.818, 24.69], [7.06, 4.319, 24.892], [4.788, 7.032, 19.489], [7.059, 0.819, 24.891], [1.056, 5.161, 20.742], [4.291, 6.077, 26.653], [8.284, 6.358, 22.965], [10.374, 9.428, 17.322], [5.589, 4.319, 26.279], [1.66, 4.074, 22.372], [7.059, 7.819, 24.894], [4.873, 4.618, 22.561], [1.808, 0.817, 24.888], [9.587, 0.819, 24.701], [9.547, 2.569, 26.656], [6.734, 9.569, 26.707], [1.805, 4.321, 24.882], [2.923, 9.567, 25.171], [4.292, 9.57, 26.644], [9.62, 0.954, 22.569], [2.594, 4.086, 19.372], [0.342, 0.817, 26.282], [9.586, 4.321, 24.702], [5.584, 7.818, 26.28], [9.032, 9.728, 20.025], [0.343, 4.318, 26.283], [6.659, 0.189, 18.882], [0.34, 7.816, 26.286], [5.408, 6.298, 21.551], [1.489, 6.064, 26.706], [0.593, 4.035, 18.558], [1.49, 2.571, 26.699], [6.58, 5.739, 19.189], [1.478, 3.766, 16.22], [7.478, 5.86, 21.144], [2.925, 6.069, 25.174], [8.175, 9.569, 25.184], [4.292, 2.57, 26.644], [10.308, 6.0, 19.34], [6.733, 2.568, 26.703], [6.764, 4.205, 21.922], [6.535, 0.33, 21.745], [8.177, 2.568, 25.182], [4.86, 1.413, 18.719], [2.924, 2.57, 25.169], [1.671, 2.625, 20.662], [3.028, 9.685, 22.979], [9.587, 7.816, 24.701], [7.954, 2.266, 23.089], [2.659, 0.913, 21.861], [9.566, 7.866, 22.528], [4.334, 7.817, 24.692], [1.262, 1.157, 16.459], [6.653, 8.137, 20.254], [4.997, 8.041, 17.742], [2.547, 8.582, 16.969], [4.101, 10.498, 17.639], [7.585, 9.282, 19.271], [5.634, 5.007, 16.921], [1.258, 9.029, 18.16], [0.928, 7.798, 19.354], [5.264, 2.438, 22.666], [0.97, 7.702, 22.252], [6.689, 2.004, 21.76], [5.707, 2.122, 16.873], [9.594, 6.273, 16.068], [1.704, 10.376, 19.034], [2.729, 2.535, 23.092], [6.07, 3.846, 14.664], [3.577, 4.15, 21.19], [8.944, 4.622, 20.196], [10.213, 1.783, 18.541], [2.911, 10.116, 13.333], [0.77, 0.306, 21.81], [9.527, 2.626, 16.048], [0.363, 2.453, 17.032], [5.252, 6.232, 14.003], [4.663, 3.043, 15.65], [7.965, 8.56, 17.81], [4.495, 9.365, 15.308], [9.192, 7.733, 15.42], [7.182, 4.952, 17.608], [0.439, 6.499, 17.224], [3.835, 6.077, 12.792], [8.754, 6.101, 17.879]]}, "structure_after_r2SCAN": {"cell_angstrom": [10.5, 10.5, 32.0], "elements": "O O O O Si Si O Si Si Si Si O O Si O O O O Si O O O Si O O O Si Si O Si Si Si Si O O O O Si O O O Si O Si O O O O Si O O O O O O Si Si O Si O O O O O Si O O O O Si O O Hf O O O O O O O O O O O O O O Hf O Hf O Hf O O Hf O O O O O Hf Hf O Hf O O O O O Hf O Hf Hf Hf O Hf O Hf O Hf O O O O O O Hf Hf Hf O Hf O O O Hf Hf Hf O O O O Hf Hf O O O O O O Tc O Tc O O O Tc O Tc O O O O O O O O O Tc O Te O O O Tc O Te O", "tags": "111001101011111101001001001001000101011101111011100000110100111010100101112111121122211222112212121121212222222112221212121211122212112121121112111111111111111111111111111111111", "positions_angstrom": [[1.31, 3.96, 11.19], [7.157, 3.599, 12.606], [0.863, 3.335, 13.689], [1.158, 9.436, 7.37], [10.282, 9.322, 8.176], [6.369, 4.956, 13.234], [5.532, 10.286, 12.935], [3.871, 9.848, 6.684], [0.617, 2.802, 12.16], [7.702, 5.45, 6.636], [4.132, 0.095, 9.564], [7.059, 6.336, 10.571], [1.092, 6.646, 10.516], [7.791, 7.199, 11.752], [4.934, 4.735, 12.311], [9.538, 2.593, 11.994], [6.388, 6.367, 6.436], [1.165, 9.003, 11.951], [8.786, 3.986, 9.029], [4.925, 8.612, 6.514], [10.194, 4.654, 9.374], [4.45, 1.598, 9.006], [5.206, 7.167, 7.197], [7.385, 1.053, 11.576], [5.641, 7.363, 8.762], [8.546, 9.056, 5.596], [4.394, 10.643, 13.996], [4.771, 2.083, 7.492], [7.656, 3.997, 5.901], [1.124, 5.08, 9.977], [1.164, 9.407, 5.758], [3.706, 4.853, 8.092], [9.131, 0.048, 5.999], [4.86, 4.98, 9.287], [3.899, 6.18, 7.157], [7.915, 3.344, 10.196], [9.299, 10.493, 7.629], [7.945, 2.612, 11.636], [7.585, 3.98, 17.875], [0.131, 5.704, 14.65], [9.624, 7.906, 7.716], [0.283, 8.033, 10.94], [4.565, 7.022, 11.063], [4.201, 9.575, 16.884], [5.522, 10.106, 10.27], [0.422, 7.996, 5.35], [2.99, 10.507, 10.692], [7.579, 6.13, 12.982], [5.544, 6.323, 9.967], [3.931, 3.467, 7.261], [6.352, 2.299, 7.36], [4.395, 0.877, 6.449], [0.125, 0.099, 5.293], [2.744, 9.601, 5.499], [7.231, 8.752, 11.779], [2.047, 10.401, 11.988], [9.46, 7.758, 6.08], [9.403, 7.451, 11.571], [7.792, 2.586, 6.707], [8.871, 6.288, 5.86], [2.793, 5.108, 14.174], [4.541, 1.722, 14.39], [9.225, 7.614, 20.59], [8.246, 1.367, 5.717], [6.457, 10.185, 11.608], [8.867, 2.793, 7.918], [1.244, 1.315, 12.017], [2.251, 5.004, 8.791], [7.91, 5.144, 8.241], [1.385, 4.553, 14.588], [3.472, 9.816, 8.272], [10.493, 9.127, 9.758], [10.18, 3.492, 20.273], [10.512, 3.557, 22.349], [1.552, 10.139, 26.665], [3.509, 8.598, 20.543], [8.086, 5.804, 15.779], [3.576, 3.295, 18.266], [3.046, 6.379, 23.003], [6.794, 6.64, 26.668], [8.781, 10.18, 22.896], [3.965, 1.334, 20.399], [1.866, 8.388, 24.848], [9.61, 10.144, 26.615], [9.606, 6.648, 26.623], [8.752, 2.213, 20.836], [3.592, 6.258, 18.829], [5.647, 1.391, 26.236], [4.397, 4.898, 24.655], [8.239, 6.644, 25.146], [6.278, 2.946, 20.056], [2.906, 8.374, 22.354], [4.396, 1.391, 24.65], [7.122, 4.893, 24.852], [4.818, 7.57, 19.531], [7.121, 1.392, 24.852], [1.107, 5.678, 20.685], [4.352, 6.651, 26.613], [8.32, 6.904, 22.916], [10.386, 9.844, 17.195], [5.65, 4.892, 26.24], [1.723, 4.636, 22.341], [7.12, 8.392, 24.854], [4.937, 5.127, 22.517], [1.87, 1.391, 24.848], [9.649, 1.392, 24.662], [9.608, 3.142, 26.617], [6.795, 10.142, 26.668], [1.867, 4.895, 24.842], [2.984, 10.14, 25.132], [4.353, 10.143, 26.605], [9.658, 1.51, 22.55], [2.667, 4.6, 19.323], [0.404, 1.39, 26.243], [9.648, 4.895, 24.663], [5.646, 8.392, 26.24], [9.106, 10.202, 19.803], [0.405, 4.891, 26.244], [6.698, 0.69, 18.8], [0.402, 8.389, 26.246], [5.499, 6.808, 21.467], [1.551, 6.637, 26.666], [0.654, 4.514, 18.507], [1.551, 3.144, 26.659], [6.683, 6.302, 19.07], [1.49, 4.17, 16.182], [7.552, 6.367, 21.107], [2.987, 6.642, 25.135], [8.237, 10.142, 25.144], [4.354, 3.143, 26.604], [10.343, 6.488, 19.314], [6.795, 3.142, 26.664], [6.821, 4.719, 21.845], [6.594, 0.851, 21.706], [8.239, 3.142, 25.142], [4.884, 1.883, 18.701], [2.986, 3.144, 25.13], [1.753, 3.167, 20.636], [3.04, 10.256, 22.946], [9.649, 8.389, 24.662], [8.0, 2.808, 23.045], [2.684, 1.477, 21.824], [9.593, 8.42, 22.485], [4.396, 8.391, 24.652], [1.202, 1.582, 16.442], [6.74, 8.672, 20.18], [5.052, 8.561, 17.788], [2.586, 9.03, 16.96], [4.094, 10.992, 17.584], [7.628, 9.772, 19.114], [5.657, 5.546, 16.779], [1.262, 9.52, 18.079], [0.972, 8.258, 19.249], [5.324, 2.981, 22.632], [0.992, 8.227, 22.226], [6.737, 2.519, 21.705], [5.772, 2.504, 16.842], [9.732, 6.661, 15.909], [1.686, 10.872, 18.948], [2.804, 3.113, 23.048], [6.186, 4.128, 14.711], [3.641, 4.702, 21.146], [8.994, 5.125, 20.124], [10.239, 2.254, 18.564], [2.937, 10.33, 13.352], [0.79, 0.877, 21.74], [9.499, 3.131, 16.106], [0.366, 2.91, 17.039], [5.363, 6.466, 13.931], [4.73, 3.259, 15.531], [7.924, 9.026, 17.643], [4.558, 9.693, 15.319], [9.416, 8.132, 15.235], [7.176, 5.534, 17.49], [0.545, 6.952, 17.029], [3.911, 6.312, 12.782], [8.895, 6.554, 17.746]]}, "run_times": ["melt and quench of 2 cells with the learned potential PET-MAD, 64 runs (177 atoms): 2,347 to 5,969 s each on 4 vCPUs (AMD EPYC, Intel Xeon).", "r²SCAN relaxation, 125 runs (177 atoms): 145 to 1,381 s each on 16 vCPUs (AMD EPYC, Intel Xeon).", "HSE06 single point, 3 runs (177 atoms): 746 to 1,164 s each on 16 vCPUs (AMD EPYC)."]}